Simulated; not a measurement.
{"formula": "K2CoF6", "space_group": "Fm-3m", "property": "relaxed structure and formation energy", "method": {"name": "r²SCAN+U (U = 2.3 eV on Co)", "program": "dft", "known_error": "On oxides and halides with a U in our tests, it missed measured formation enthalpies by 0.03 eV per atom and volumes by 1% on average. Its competing phases and elements may have used any of our builds. Put on one zero, their energies agreed within 0.13 meV per atom in nine of ten, but about one magnetic run in fifty ended in another state."}, "notes": ["The hull is built from a list of measured and predicted phases of these elements, in the same method. Most of those were relaxed by a learned potential and then loosely by DFT, which in a few left the potential's cell as it was.", "The energies of the metals with a U, and of O₂, F₂ and Cl₂, each have a shift that is fitted to measured formation enthalpies.", "In our tests on fluorides of Cr and Co, the method favoured the metal's higher valence by about 0.2 eV per metal atom, which bears on the energy above the hull.", "The formation energy is relative to bcc K, Co's fitted energy and F₂'s fitted energy.", "In our tests on five chlorides and bromides, the gap in r²SCAN with a U was up to 1.5 eV too narrow. We have tested no fluoride, whose gap may be several eV too narrow.", "r²SCAN+U can choose the wrong magnetic order, or give one to a crystal that really has none.", "With a U, an order of the d orbitals can distort a crystal far more than it really does."], "caution": "Some of these results are doubtful; see the notes after them.", "values": {"formation_energy_eV_per_atom": -2.502, "energy_above_hull_meV_per_atom": 0, "band_gap_eV": 2.31, "gap_is_direct": false, "least_direct_gap_eV": 2.37, "density_g_per_cm3": 3.18, "volume_Å3_per_atom": 14.56, "magnetic_order": "ferromagnetic", "kind_of_order_is_decided_in_this_method": false, "net_moment_μB_per_formula_unit": 1.0, "dimensions_of_bonding": 3, "is_polar": false, "nearest_neighbours_Å": {"Co–F": 1.79, "K–F": 2.86}, "neighbours": {"K": "12 F at 2.86 Å [KF₁₂ cuboctahedron]", "Co": "6 F at 1.79 Å [CoF₆ octahedron]", "F": "1 Co at 1.79 Å and 4 K at 2.86 Å"}, "shortest_distances_of_other_pairs_Å": {"K–Co": 3.49}, "lowest_mixture_of_other_formulas": [{"formula": "K2CoF5", "space_group": "C2/m", "share_of_atoms": 0.667, "formation_energy_eV_per_atom": -2.688, "structure_is_by_analogy": true}, {"formula": "KCoF6", "space_group": "R-3", "share_of_atoms": 0.222, "formation_energy_eV_per_atom": -1.957, "structure_is_by_analogy": true}, {"formula": "KF3", "space_group": "Pnma", "share_of_atoms": 0.111, "formation_energy_eV_per_atom": -1.587, "structure_is_by_analogy": true}], "energy_above_that_mixture_meV_per_atom": -98}, "structure": {"cell": {"a": 8.063}, "sites": [["K", "8c", 0.25, 0.25, 0.25], ["Co", "4a", 0, 0, 0], ["F", "24e", 0.2216, 0, 0]], "relaxed_in": "r²SCAN+U (U = 2.3 eV on Co)", "before_relaxation": {"source": "a calculated one from the Materials Project", "space_group": "I4/mmm", "cell": {"a": 5.695, "c": 7.921}, "sites": [["K", "4d", 0, 0.5, 0.25], ["Co", "2a", 0, 0, 0], ["F", "4e", 0, 0, 0.2241], ["F", "8h", 0.2229, 0.2229, 0]]}}, "notes_on_the_results": {"notes": ["DFT reaches this structure both by itself and after a learned potential has taken the relaxation's first steps. No distortion of lower symmetry was looked for, except any that an order of spins or orbitals brings, so the crystal may be unstable against one.", "Another state ties with parallel spins, which are shown by convention.", "The lowest orders that were compared lie within 1 meV per magnetic atom of each other, so in this method the crystal would order only below about 10 K, if at all, unless other pairs of spins couple more strongly.", "The crystal's relaxation began in space group I4/mmm with 9 atoms in the primitive cell, and ended within 0.03 Å of the higher symmetry of space group Fm-3m.", "Another structure of this formula, one built by analogy with a form of K₂MnF₆, in space group P6_3mc, is level with the crystal, and its volume is about 3% smaller.", "The relaxed crystal is itself among the listed phases, one built by analogy with a form of K₂NiF₆.", "The magnetic order is undecided, since the lowest states are too close to rank with confidence.", "The gap depends on the order: in r²SCAN+U and on the same k-points, another state, with opposed spins and no net moment, has a gap that is 0.07 eV wider.", "Occupations of the d shells' natural orbitals, out of 1 for each spin, with U = 2.3 eV on Co: Co, majority 1.00 × 3, 0.46 × 2 and minority 1.00 × 2, 0.38 × 2, 0.18.", "The electrons with a U may settle in several states, and this is the lowest that a search found in this cell. The orbitals with a U have less symmetry than the starting structure, and the atoms were free to follow.", "The band gap is indirect, from X to Γ. Both edges of the gap belong to the minority spin. The least direct gap within one spin lies at X."]}, "run_times": {"relaxation_and_ground_state": ["r²SCAN+U single point, 9 runs (9 atoms, spin-polarised): from 7 s (48 k-points, light settings) to 25 s (6×6×6 k-mesh, light settings) on 4 vCPUs (Intel Xeon), summing to 2.2 min.", "r²SCAN+U single point, 4 runs (18 atoms, spin-polarised, light settings): from 10 s (32 k-points) to 29 s (108 k-points) on 16 vCPUs (Intel Xeon), summing to 80 s.", "r²SCAN+U relaxation, 3 runs (9 atoms, 75 k-points, spin-polarised): from 16 s (5 steps) to 36 s (7 steps) on 4 vCPUs (Intel Xeon), summing to 74 s.", "r²SCAN+U relaxation, 4 runs (spin-polarised): from 10 s (9 atoms, 384 k-points, 2 steps) to 40 s (18 atoms, 192 k-points, 2 steps) on 16 vCPUs, summing to 78 s.", "r²SCAN+U single point, 2 runs (9 atoms): 10 s (4×4×4 k-mesh, light settings) and 21 s (75 k-points, spin-polarised) on 4 vCPUs (Intel Xeon).", "r²SCAN+U search for the lowest filling of the orbitals, 2 runs (9 atoms, 3×3×3 k-mesh, spin-polarised, light settings): 8 to 80 s each on 4 vCPUs (Intel Xeon).", "r²SCAN+U single point with band energies, 2 runs (9 atoms, 384 k-points, spin-polarised): 12 s (bands at 133 k-points) and 16 s (bands at 17 k-points) on 16 vCPUs.", "Together these used 71 vCPU-minutes."]}}